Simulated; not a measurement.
{"formula": "SrTm2O4", "space_group": "Pnma", "property": "large polarons", "method": {"name": "r²SCAN, by Fröhlich's model and Feynman's solution of it, from the band masses, the Born charges and the vibrations at Γ", "program": "our DFT code", "known_error": "In our tests on six simple semiconductors and halides, the electrons' coupling lay within 20% of the value that follows from measurements in five (listed by Devreese, arXiv:cond-mat/0004497) and was half of it in CuCl (whose measured phonon we took from memory), and holes, edges of d or f bands and compounds of Pb, Bi or Po weren't tested; none of those tests used our PAW files with 4f in the core."}, "notes": ["With 4f held in the core, the band edges are those of the other electrons, and the real crystal may have a 4f level between them.", "Masses are in electron masses, at the polar phonons' energy from each band edge, and α is the Fröhlich coupling. The model leaves out short-range forces, which can trap a carrier whatever its α.", "The remaining notes are on the crystal's structure and ground state.", "Tm is calculated as trivalent, with its 4f electrons held in the core, so their moment and levels are left out. Its PAW file is pslibrary's, regenerated with an added f projector that was set by agreement with VASP.", "Tm's empty 4f level may really lie below the conduction band, and narrow the gap.", "The gap in r²SCAN is usually too narrow, unless a real 4f level lies inside it."], "values": {"electron_frohlich_coupling": 2.57, "electron_polaron_binding_meV": 173, "electron_polaron_mass_m_e": 1.3, "hole_frohlich_coupling": 4.56, "hole_polaron_binding_meV": 317, "hole_polaron_mass_m_e": 8.7, "mean_longitudinal_polar_phonon_meV": 65}, "structure": {"cell": {"a": 9.966, "b": 3.344, "c": 11.744}, "sites": [["Sr", "4c", 0.2467, 0.25, 0.1504], ["Tm", "4c", 0.0745, 0.25, 0.388], ["Tm", "4c", 0.0781, 0.25, 0.8907], ["O", "4c", 0.0747, 0.25, 0.5764], ["O", "4c", 0.2898, 0.25, 0.8296], ["O", "4c", 0.3773, 0.25, 0.5201], ["O", "4c", 0.4827, 0.25, 0.2834]], "relaxed_in": "r²SCAN", "starting_structure": "a measured one from the Crystallography Open Database"}, "ground_state": {"method": "r²SCAN", "program": "our DFT code", "energy_above_hull_meV_per_atom": 0, "magnetic_order_without_4f_moments": "none"}, "notes_on_the_results": {"notes": ["ε∞ is 3.82 and ε₀ is 16.8, and 1/ε∞ − 1/ε₀, as a mean over directions, is 0.202. The longitudinal polar modes that screen most lie between 52 and 77 meV.", "Electrons, at Γ: the conductivity mass is 0.73, and α uses ⟨√m⟩² = 0.75. Summed over the polar modes, α is 2.57, and with a mean phonon of 65 meV the length √(ħ/2mω) is 8.9 Å. The polaron is bound by 173 meV, and its mass is 1.3.", "Holes, at Γ: the conductivity mass is 2.5, and α uses ⟨√m⟩² = 2.4. Summed over the polar modes, α is 4.56, and with a mean phonon of 65 meV the length √(ħ/2mω) is 5.0 Å. The polaron is bound by 317 meV, and its mass is 8.7. By direction and band, the masses run from about 1.4 to 6.3 or more, so one mass stands for them only roughly. So heavy a carrier, with so short a length, may really be a small polaron, which this model doesn't describe. The band is no ellipsoid, and by a rough estimate its warping could change the polaron's mass by a tenth to a fifth.", "Each band within 0.12 eV of an edge is calculated out to 0.4 Å⁻¹ from it, and interpolated smoothly between the calculated directions. The conductivity mass is from the carriers' mean squared speed in those bands, by Boltzmann's weights. Their kT is set to two fifths of the phonons' energy, so that a parabolic band's current would be carried at that energy.", "For the coupling and the range of masses, a band is taken as a parabola in each direction, which understates α and the polaron's mass where it flattens further out. Where it doesn't reach the phonons' energy, the parabola is fitted where it comes nearest to that, and is rough. In the coupling, a split-off band counts by its Boltzmann factor at 300 K, or is left out if it's over 0.04 eV away and flat in some direction. A polaron's mass is the conductivity mass times the factor that Feynman's whole solution gives for the ellipsoid that best fits its band."]}, "run_times": {"this_property": ["Our DFT code, r²SCAN DFPT Γ-point phonons, permittivity and Born charges with their ground state (28 atoms, 24 k-points, 160-point k-mesh for the field's response in a reduced basis): 11 min on 16 vCPUs (AMD EPYC).", "Our DFT code, r²SCAN single point with band energies (28 atoms, 24 k-points, bands at 56 k-points): 18 s on 16 vCPUs (AMD EPYC).", "Our DFT code, r²SCAN single point with band energies (28 atoms, 24 k-points, bands at 169 k-points): 35 s on 16 vCPUs (Intel Xeon).", "Together these used 3.3 vCPU-hours."]}}